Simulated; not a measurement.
{"series": "Responses to fields and strains: GaN with 4 X on cation sites and 4 Si on cation sites, in a cell of 48 formula units, stress-free", "what_changes": "the element X", "about": "These values are gathered from the members' own records, and the series may have further members that aren't given here. A pair of members is compared in the methods that have both. The methods disagree on it if two put it in opposite orders, each by more than any stated margin, and it's otherwise too close to tell if one is within that margin. Signs are counted likewise. A percentage is null where the mean size is within the margin. Agreement between methods doesn't show that they're right.", "quantities": [{"quantity": "the wurtzite phase's static permittivity along c", "methods_and_checks": ["DFT, for one domain at 0 K, from structures that the learned potential PET-MAD proposed. Each functional has its own relaxations. Against measurements, the static permittivity of stress-free cells in r²SCAN+rVV10 had errors of +0 to +1% (2 values) in GaN."], "members": [{"member": "Mg", "r²SCAN+rVV10": 10.59, "r²SCAN": 10.7, "PBEsol": 11.27, "LDA": 10.81, "HSE06": 10.39}, {"member": "Ca", "r²SCAN+rVV10": 11.01, "r²SCAN": 11.1, "PBEsol": 11.7, "LDA": 11.25, "HSE06": 10.72}, {"member": "Zn", "r²SCAN+rVV10": 10.88, "r²SCAN": 10.99, "PBEsol": 11.59, "LDA": 11.09, "HSE06": 10.65}, {"member": "Be", "r²SCAN+rVV10": 10.9, "r²SCAN": 11.01, "PBEsol": 11.53, "LDA": 11.06, "HSE06": 10.73}, {"member": "Sr", "r²SCAN+rVV10": 12.28, "r²SCAN": 12.22, "PBEsol": 12.94, "LDA": 12.44, "HSE06": 11.5}], "agreement": {"margin": 0.05, "all methods": {"on_each_member's_sign": {"agree": 5, "disagree": 0}, "on_each_pair's_order": {"agree": 8, "disagree": 1, "too_close_to_tell": 1}}, "r²SCAN against r²SCAN+rVV10": {"on_each_member's_sign": {"agree": 5, "disagree": 0}, "on_each_pair's_order": {"agree": 9, "disagree": 0, "too_close_to_tell": 1}, "mean_difference": 0.072, "mean_absolute_difference_as_percent_of_the_mean_size": 0.9, "mean_absolute_difference_in_changes_between_members_as_percent_of_their_mean_size": 10.3}, "PBEsol against r²SCAN+rVV10": {"on_each_member's_sign": {"agree": 5, "disagree": 0}, "on_each_pair's_order": {"agree": 9, "disagree": 0, "too_close_to_tell": 1}, "mean_difference": 0.674, "mean_absolute_difference_as_percent_of_the_mean_size": 6.1, "mean_absolute_difference_in_changes_between_members_as_percent_of_their_mean_size": 5.4}, "LDA against r²SCAN+rVV10": {"on_each_member's_sign": {"agree": 5, "disagree": 0}, "on_each_pair's_order": {"agree": 9, "disagree": 0, "too_close_to_tell": 1}, "mean_difference": 0.198, "mean_absolute_difference_as_percent_of_the_mean_size": 1.8, "mean_absolute_difference_in_changes_between_members_as_percent_of_their_mean_size": 6.3}, "HSE06 against r²SCAN+rVV10": {"on_each_member's_sign": {"agree": 5, "disagree": 0}, "on_each_pair's_order": {"agree": 8, "disagree": 0, "too_close_to_tell": 2}, "mean_difference": -0.334, "mean_absolute_difference_as_percent_of_the_mean_size": 3.0, "mean_absolute_difference_in_changes_between_members_as_percent_of_their_mean_size": 37.3}}}, {"quantity": "the wurtzite phase's e33, in C/m²", "methods_and_checks": ["DFT, for one domain at 0 K, from structures that the learned potential PET-MAD proposed. Each functional has its own relaxations. This quantity wasn't checked against measurements in GaN."], "members": [{"member": "Mg", "r²SCAN+rVV10": 0.81, "r²SCAN": 0.74, "PBEsol": 0.78, "LDA": 0.85, "HSE06": 0.78}, {"member": "Ca", "r²SCAN+rVV10": 0.8, "r²SCAN": 0.73, "PBEsol": 0.77, "LDA": 0.84, "HSE06": 0.77}, {"member": "Zn", "r²SCAN+rVV10": 0.74, "r²SCAN": 0.67, "PBEsol": 0.71, "LDA": 0.78, "HSE06": 0.71}, {"member": "Be", "r²SCAN+rVV10": 0.65, "r²SCAN": 0.57, "PBEsol": 0.63, "LDA": 0.71, "HSE06": 0.61}, {"member": "Sr", "r²SCAN+rVV10": 1.01, "r²SCAN": 0.88, "PBEsol": 0.95, "LDA": 1.02, "HSE06": 0.8}], "agreement": {"margin": 0.015, "all methods": {"on_each_member's_sign": {"agree": 5, "disagree": 0}, "on_each_pair's_order": {"agree": 9, "disagree": 0, "too_close_to_tell": 1}}, "r²SCAN against r²SCAN+rVV10": {"on_each_member's_sign": {"agree": 5, "disagree": 0}, "on_each_pair's_order": {"agree": 9, "disagree": 0, "too_close_to_tell": 1}, "mean_difference": -0.084, "mean_absolute_difference_as_percent_of_the_mean_size": 10.5, "mean_absolute_difference_in_changes_between_members_as_percent_of_their_mean_size": 16.5}, "PBEsol against r²SCAN+rVV10": {"on_each_member's_sign": {"agree": 5, "disagree": 0}, "on_each_pair's_order": {"agree": 9, "disagree": 0, "too_close_to_tell": 1}, "mean_difference": -0.034, "mean_absolute_difference_as_percent_of_the_mean_size": 4.2, "mean_absolute_difference_in_changes_between_members_as_percent_of_their_mean_size": 10.1}, "LDA against r²SCAN+rVV10": {"on_each_member's_sign": {"agree": 5, "disagree": 0}, "on_each_pair's_order": {"agree": 9, "disagree": 0, "too_close_to_tell": 1}, "mean_difference": 0.038, "mean_absolute_difference_as_percent_of_the_mean_size": 4.7, "mean_absolute_difference_in_changes_between_members_as_percent_of_their_mean_size": 12.7}, "HSE06 against r²SCAN+rVV10": {"on_each_member's_sign": {"agree": 5, "disagree": 0}, "on_each_pair's_order": {"agree": 9, "disagree": 0, "too_close_to_tell": 1}, "mean_difference": -0.068, "mean_absolute_difference_as_percent_of_the_mean_size": 8.5, "mean_absolute_difference_in_changes_between_members_as_percent_of_their_mean_size": 46.8}}}, {"quantity": "the wurtzite phase's d33 with its plane clamped, in pm/V", "methods_and_checks": ["DFT, for one domain at 0 K, from structures that the learned potential PET-MAD proposed. Each functional has its own relaxations. This quantity wasn't checked against measurements in GaN."], "members": [{"member": "Mg", "r²SCAN+rVV10": 2.13, "r²SCAN": 1.96, "PBEsol": 2.18, "LDA": 2.22, "HSE06": 2.06}, {"member": "Ca", "r²SCAN+rVV10": 2.33, "r²SCAN": 2.15, "PBEsol": 2.39, "LDA": 2.44, "HSE06": 2.23}, {"member": "Zn", "r²SCAN+rVV10": 1.88, "r²SCAN": 1.72, "PBEsol": 1.91, "LDA": 1.95, "HSE06": 1.81}, {"member": "Be", "r²SCAN+rVV10": 1.62, "r²SCAN": 1.44, "PBEsol": 1.66, "LDA": 1.73, "HSE06": 1.54}, {"member": "Sr", "r²SCAN+rVV10": 3.13, "r²SCAN": 2.75, "PBEsol": 3.14, "LDA": 3.13, "HSE06": 2.44}], "agreement": {"margin": 0.05, "all methods": {"on_each_member's_sign": {"agree": 5, "disagree": 0}, "on_each_pair's_order": {"agree": 10, "disagree": 0}}, "r²SCAN against r²SCAN+rVV10": {"on_each_member's_sign": {"agree": 5, "disagree": 0}, "on_each_pair's_order": {"agree": 10, "disagree": 0}, "mean_difference": -0.214, "mean_absolute_difference_as_percent_of_the_mean_size": 9.6, "mean_absolute_difference_in_changes_between_members_as_percent_of_their_mean_size": 13.0}, "PBEsol against r²SCAN+rVV10": {"on_each_member's_sign": {"agree": 5, "disagree": 0}, "on_each_pair's_order": {"agree": 10, "disagree": 0}, "mean_difference": 0.038, "mean_absolute_difference_as_percent_of_the_mean_size": 1.7, "mean_absolute_difference_in_changes_between_members_as_percent_of_their_mean_size": 3.5}, "LDA against r²SCAN+rVV10": {"on_each_member's_sign": {"agree": 5, "disagree": 0}, "on_each_pair's_order": {"agree": 10, "disagree": 0}, "mean_difference": 0.076, "mean_absolute_difference_as_percent_of_the_mean_size": 3.4, "mean_absolute_difference_in_changes_between_members_as_percent_of_their_mean_size": 7.5}, "HSE06 against r²SCAN+rVV10": {"on_each_member's_sign": {"agree": 5, "disagree": 0}, "on_each_pair's_order": {"agree": 10, "disagree": 0}, "mean_difference": -0.202, "mean_absolute_difference_as_percent_of_the_mean_size": 9.1, "mean_absolute_difference_in_changes_between_members_as_percent_of_their_mean_size": 36.6}}}, {"quantity": "the wurtzite phase's thickness coupling kt², in %", "methods_and_checks": ["DFT, for one domain at 0 K, from structures that the learned potential PET-MAD proposed. Each functional has its own relaxations. This quantity wasn't checked against measurements in GaN."], "members": [{"member": "Mg", "r²SCAN+rVV10": 1.8, "r²SCAN": 1.5, "PBEsol": 1.7, "LDA": 1.9, "HSE06": 1.7}, {"member": "Ca", "r²SCAN+rVV10": 1.9, "r²SCAN": 1.6, "PBEsol": 1.8, "LDA": 2.0, "HSE06": 1.8}, {"member": "Zn", "r²SCAN+rVV10": 1.4, "r²SCAN": 1.2, "PBEsol": 1.3, "LDA": 1.5, "HSE06": 1.3}, {"member": "Be", "r²SCAN+rVV10": 1.1, "r²SCAN": 0.8, "PBEsol": 1.0, "LDA": 1.2, "HSE06": 1.0}, {"member": "Sr", "r²SCAN+rVV10": 2.8, "r²SCAN": 2.2, "PBEsol": 2.5, "LDA": 2.8, "HSE06": 1.9}], "agreement": {"margin": 0.15, "all methods": {"on_each_member's_sign": {"agree": 5, "disagree": 0}, "on_each_pair's_order": {"agree": 8, "disagree": 0, "too_close_to_tell": 2}}, "r²SCAN against r²SCAN+rVV10": {"on_each_member's_sign": {"agree": 5, "disagree": 0}, "on_each_pair's_order": {"agree": 9, "disagree": 0, "too_close_to_tell": 1}, "mean_difference": -0.34, "mean_absolute_difference_as_percent_of_the_mean_size": 18.9, "mean_absolute_difference_in_changes_between_members_as_percent_of_their_mean_size": 20.5}, "PBEsol against r²SCAN+rVV10": {"on_each_member's_sign": {"agree": 5, "disagree": 0}, "on_each_pair's_order": {"agree": 9, "disagree": 0, "too_close_to_tell": 1}, "mean_difference": -0.14, "mean_absolute_difference_as_percent_of_the_mean_size": 7.8, "mean_absolute_difference_in_changes_between_members_as_percent_of_their_mean_size": 10.3}, "LDA against r²SCAN+rVV10": {"on_each_member's_sign": {"agree": 5, "disagree": 0}, "on_each_pair's_order": {"agree": 9, "disagree": 0, "too_close_to_tell": 1}, "mean_difference": 0.08, "mean_absolute_difference_as_percent_of_the_mean_size": 4.4, "mean_absolute_difference_in_changes_between_members_as_percent_of_their_mean_size": 5.1}, "HSE06 against r²SCAN+rVV10": {"on_each_member's_sign": {"agree": 5, "disagree": 0}, "on_each_pair's_order": {"agree": 8, "disagree": 0, "too_close_to_tell": 2}, "mean_difference": -0.26, "mean_absolute_difference_as_percent_of_the_mean_size": 14.4, "mean_absolute_difference_in_changes_between_members_as_percent_of_their_mean_size": 41.0}}}, {"quantity": "the wurtzite phase's C33, in GPa", "methods_and_checks": ["DFT, for one domain at 0 K, from structures that the learned potential PET-MAD proposed. Each functional has its own relaxations. Against measurements, the stiffness of stress-free cells in r²SCAN+rVV10 had errors of −2 to +5% (5 values) in GaN."], "members": [{"member": "Mg", "r²SCAN+rVV10": 381.0, "r²SCAN": 376.0, "PBEsol": 359.0, "LDA": 384.0, "HSE06": 378.0}, {"member": "Ca", "r²SCAN+rVV10": 343.0, "r²SCAN": 339.0, "PBEsol": 324.0, "LDA": 346.0, "HSE06": 343.0}, {"member": "Zn", "r²SCAN+rVV10": 395.0, "r²SCAN": 390.0, "PBEsol": 373.0, "LDA": 400.0, "HSE06": 390.0}, {"member": "Be", "r²SCAN+rVV10": 403.0, "r²SCAN": 398.0, "PBEsol": 382.0, "LDA": 409.0, "HSE06": 399.0}, {"member": "Sr", "r²SCAN+rVV10": 321.0, "r²SCAN": 318.0, "PBEsol": 304.0, "LDA": 327.0, "HSE06": 327.0}], "agreement": {"margin": 1.5, "all methods": {"on_each_member's_sign": {"agree": 5, "disagree": 0}, "on_each_pair's_order": {"agree": 10, "disagree": 0}}, "r²SCAN against r²SCAN+rVV10": {"on_each_member's_sign": {"agree": 5, "disagree": 0}, "on_each_pair's_order": {"agree": 10, "disagree": 0}, "mean_difference": -4.4, "mean_absolute_difference_as_percent_of_the_mean_size": 1.2, "mean_absolute_difference_in_changes_between_members_as_percent_of_their_mean_size": 2.3}, "PBEsol against r²SCAN+rVV10": {"on_each_member's_sign": {"agree": 5, "disagree": 0}, "on_each_pair's_order": {"agree": 10, "disagree": 0}, "mean_difference": -20.2, "mean_absolute_difference_as_percent_of_the_mean_size": 5.5, "mean_absolute_difference_in_changes_between_members_as_percent_of_their_mean_size": 6.0}, "LDA against r²SCAN+rVV10": {"on_each_member's_sign": {"agree": 5, "disagree": 0}, "on_each_pair's_order": {"agree": 10, "disagree": 0}, "mean_difference": 4.6, "mean_absolute_difference_as_percent_of_the_mean_size": 1.2, "mean_absolute_difference_in_changes_between_members_as_percent_of_their_mean_size": 4.2}, "HSE06 against r²SCAN+rVV10": {"on_each_member's_sign": {"agree": 5, "disagree": 0}, "on_each_pair's_order": {"agree": 10, "disagree": 0}, "mean_difference": -1.2, "mean_absolute_difference_as_percent_of_the_mean_size": 1.0, "mean_absolute_difference_in_changes_between_members_as_percent_of_their_mean_size": 12.0}}}]}